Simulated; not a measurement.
{"formula": "Ag2Te", "space_group": "P2_12_12_1", "property": "Seebeck coefficient against doping and temperature", "of": {"carriers": "electrons"}, "method": {"name": "Boltzmann equation at a constant relaxation time, on r²SCAN's bands with spin–orbit coupling", "program": "The DFT code and BoltzTraP2 26.3.1", "known_error": "In our tests on six undoped semimetals at 300 K, it had the wrong sign in four, and missed the measured coefficients by 9 to 177 μV/K. In later tests with the DFT code on ScAs and WSi₂, whose bands overlap by over 1 eV, it had the right signs, and missed their small coefficients by up to 7 μV/K. Our only test on a doped crystal whose bands overlap by over 0.1 eV in r²SCAN was Cu₃SbSe₄, which is really a semiconductor, and there it missed measured coefficients by up to 340 μV/K."}, "notes": ["BoltzTraP2 interpolated the bands from 358 k-points that symmetry leaves distinct, and misses further points near the edges by about 2 meV.", "Each mass is that of one parabolic band with as many electrons and the same conductivity or Seebeck coefficient. Those are of the electrons alone, and count the undoped crystal's own among them.", "The values without an axis are for grains of all orientations side by side.", "While one sign of carrier conducts, the coefficient depends on how the relaxation time changes with energy, and not on its length. The second set of values has scattering in proportion to the density of states, which in doped crystals missed measurements by more, nearly always falling short, and sometimes had the wrong sign. Among undoped semimetals it had the measured sign in CoSi, NbP, NbAs, TaAs and ScAs, but on r²SCAN's bands not in Fe₂VAl.", "Doping only moves the Fermi level in the static crystal's bands, which is crude at 10²¹ per cm³. Phonon drag and polarons are left out, and whether the crystal can be so doped or so heated isn't calculated.", "The remaining notes are on the crystal's structure and ground state.", "r²SCAN puts Cu's and Ag's filled d levels too high, so such a compound's gap is typically 0.6 to 1.1 eV too narrow, and can close."], "caution": "Some of these results are doubtful; see the notes after them.", "structure": {"cell": {"a": 4.503, "b": 7.761, "c": 7.94}, "sites": [["Ag", "4a", 0.1175, 0.1689, 0.0971], ["Ag", "4a", 0.1177, 0.1386, 0.7329], ["Te", "4a", 0.1021, 0.5352, 0.088]], "relaxed_in": "r²SCAN", "starting_structure": "a calculated one from the Alexandria database"}, "values": {"net_doping_per_cm3": [1e+18, 1e+19, 1e+20, 1e+21], "seebeck_coefficient_microvolt_per_K": {"300 K": [1, -6, -27, null], "600 K": [-7, -17, -52, null], "900 K": [-13, -22, -74, null]}, "seebeck_coefficient_with_scattering_by_density_of_states_microvolt_per_K": {"300 K": [-37, -44, -3, null], "600 K": [-55, -55, -12, null], "900 K": [-57, -55, -22, null]}, "seebeck_coefficient_by_axis_microvolt_per_K": {"a": {"300 K": [1, -6, -26, null], "600 K": [-6, -16, -50, null], "900 K": [-11, -20, -71, null]}, "b": {"300 K": [-4, -10, -30, null], "600 K": [-18, -27, -57, null], "900 K": [-30, -38, -79, null]}, "c": {"300 K": [8, 1, -24, null], "600 K": [12, 1, -47, null], "900 K": [16, 5, -66, null]}}, "conductivity_over_relaxation_time_1e18_per_ohm_m_s": {"300 K": [4.9, 4.9, 11, null], "600 K": [5.8, 5.9, 11, null], "900 K": [7.1, 7.2, 11, null]}, "conductivity_over_relaxation_time_by_axis_1e18_per_ohm_m_s": {"a": {"300 K": [4.3, 4.4, 9.5, null], "600 K": [5.1, 5.2, 9.3, null], "900 K": [6.3, 6.4, 9.5, null]}, "b": {"300 K": [6.6, 6.7, 16, null], "600 K": [7.7, 7.9, 16, null], "900 K": [9.6, 9.8, 16, null]}, "c": {"300 K": [3.9, 3.8, 7.2, null], "600 K": [4.5, 4.5, 7.1, null], "900 K": [5.5, 5.5, 7.4, null]}}, "undoped_seebeck_coefficient_microvolt_per_K": {"300 K": 2, "600 K": -6, "900 K": -12}, "undoped_seebeck_coefficient_with_scattering_by_density_of_states_microvolt_per_K": {"300 K": -37, "600 K": -55, "900 K": -57}, "undoped_seebeck_coefficient_by_axis_microvolt_per_K": {"a": {"300 K": 2, "600 K": -5, "900 K": -10}, "b": {"300 K": -3, "600 K": -17, "900 K": -29}, "c": {"300 K": 9, "600 K": 13, "900 K": 17}}, "undoped_conductivity_over_relaxation_time_1e18_per_ohm_m_s": {"300 K": 4.9, "600 K": 5.8, "900 K": 7.1}, "undoped_conductivity_over_relaxation_time_by_axis_1e18_per_ohm_m_s": {"a": {"300 K": 4.3, "600 K": 5.1, "900 K": 6.3}, "b": {"300 K": 6.6, "600 K": 7.7, "900 K": 9.6}, "c": {"300 K": 3.9, "600 K": 4.5, "900 K": 5.5}}, "undoped_carriers_of_each_sign_per_cm3": {"300 K": 2e+19, "600 K": 2.7e+19, "900 K": 3.8e+19}, "fermi_level_above_the_conduction_band_bottom_eV": {"300 K": [0.16, 0.18, 0.39, null], "600 K": [0.18, 0.19, 0.38, null], "900 K": [0.2, 0.21, 0.36, null]}, "conductivity_mass_in_electron_masses": {"300 K": [0.18, 0.18, 0.26, null], "600 K": [0.2, 0.2, 0.27, null], "900 K": [0.23, 0.23, 0.28, null]}, "seebeck_mass_in_electron_masses": {"300 K": [0.15, 0.15, 0.2, null], "600 K": [0.16, 0.16, 0.2, null], "900 K": [0.18, 0.18, 0.23, null]}, "highest_power_factor_over_relaxation_time_1e10_W_per_m_K2_s": {"300 K": 3.9, "600 K": 18, "900 K": 34}, "doping_at_that_power_factor_per_cm3": {"300 K": 5e+20, "600 K": 6e+20, "900 K": 7e+20}, "seebeck_coefficient_at_that_power_factor_microvolt_per_K": {"300 K": -35, "600 K": -69, "900 K": -91}, "overlap_of_these_bands_eV": 0.23}, "ground_state": {"method": "r²SCAN", "program": "dft", "energy_above_hull_meV_per_atom": 8, "magnetic_order": "none"}, "notes_on_the_results": {"notes": ["The undoped crystal's own electrons and holes change the coefficient by 10 μV/K or more up to 10¹⁹ per cm³ at 300 K, up to 10¹⁹ at 600 K and up to 10²⁰ at 900 K, and the second set's often at heavier doping and lower temperature too. Those values, of which some even have their sign reversed, hang on the overlap, and on giving electrons and holes the same relaxation time. r²SCAN can close a real gap. HSE06 gives these bands no gap.", "The bands have an overlap of 0.23 eV, against an overlap of 0.20 eV without spin–orbit coupling. A narrow gap or an overlap can change much with the method, and these results with it.", "Within 0.3 eV of their bottom, the conduction bands have minima at Γ (one valley).", "If the real crystal has a gap, even HSE06 may leave it too narrow or closed, since the structure was relaxed without one, which can move the bonds that set it.", "The undoped values hang on the overlap, and the coefficient above all on the assumption that electrons and holes have the same relaxation time. At 300 K the two sets disagree even in its sign, so the bands alone don't settle it.", "A null Seebeck coefficient at one doping is where the Fermi level would lie over 0.5 eV beyond the overlap, which wasn't calculated.", "The highest power factor is sought among the dopings of 10¹⁷ to 10²¹ per cm³ that give the coefficient the carriers' own sign, and leave the Fermi level within 0.5 eV of the overlap. At 300, 600 and 900 K it is still rising at one of those limits. At 300, 600 and 900 K its coefficient is under 100 μV/K in size, so the carriers' own conduction of heat would leave a poor thermoelectric.", "The remaining notes are on the crystal's structure and ground state.", "The crystal lies 8 meV per atom above another structure of this formula, one from our own calculations in space group P2_1/c."]}, "run_times": {"this_property": ["r²SCAN+SOC single point with band energies, 4 runs (12 atoms, 180 k-points): from 49 s (bands at 36 k-points) to 3.3 min (bands at 137 k-points) on 16 vCPUs (Intel Xeon), summing to 9.1 min.", "BoltzTraP2, band interpolation and Boltzmann transport (12 atoms, 16 bands, 358 irreducible k-points): 11 s on 4 vCPUs (Intel Xeon).", "BoltzTraP2, band interpolation and search for valleys (12 atoms, 16 bands, 358 irreducible k-points): 7 s on 4 vCPUs (Intel Xeon).", "Together these used 2.4 vCPU-hours."]}}